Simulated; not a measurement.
{"formula": "SiO2", "space_group": "Cmcm", "property": "spin–orbit splittings at the band edges", "method": {"name": "r²SCAN with spin–orbit coupling", "program": "dft", "known_error": "In our tests on 11 semiconductors with no atom heavier than tellurium, r²SCAN's split-off energies were typically 5% under the measured ones (in Carrier and Wei, arXiv:cond-mat/0403409), while its gaps are usually too narrow, and its spin splittings have had only one test against measurement (Sakano et al., arXiv:1205.3005)."}, "notes": ["The bands, and so the gap, were made self-consistent with spin–orbit coupling, with no atom moved.", "The crystal has an inversion, which with time reversal keeps every level twofold, so no band's spins are split.", "The remaining notes are on the crystal's structure and ground state.", "The gap in r²SCAN is typically 20 to 30% too narrow, by our tests."], "caution": "The crystal's structure or ground state is in some doubt; see the notes after the results.", "values": {"r²SCAN_gap_without_the_coupling_eV": 6.28, "r²SCAN_gap_with_the_coupling_eV": 6.28, "valence_top_at": "Γ", "conduction_bottom_at": "Γ", "valence_spin_splitting_meV": 0, "valence_spin_splitting_coefficient_α_eV_Å": 0, "conduction_spin_splitting_meV": 0, "conduction_spin_splitting_coefficient_α_eV_Å": 0}, "measured": ["Measured on SiO2 (quartz, P3121): band gap 9.0 eV (approximate).", "Measured on SiO2 (phase not stated): band gap 9.0 eV (300 K)."], "structure": {"cell": {"a": 7.507, "b": 18.889, "c": 14.011}, "sites": [["Si", "4c", 0, 0.1402, 0.25], ["Si", "8f", 0, 0.0796, 0.0401], ["Si", "8g", 0.2062, 0.7632, 0.25], ["Si", "16h", 0.2057, 0.3238, 0.05], ["O", "4a", 0, 0, 0], ["O", "4c", 0, 0.7385, 0.25], ["O", "8d", 0.25, 0.25, 0], ["O", "8f", 0, 0.0896, 0.1558], ["O", "8f", 0, 0.3445, 0.0365], ["O", "8g", 0.1737, 0.1917, 0.25], ["O", "16h", 0.1778, 0.1153, 0.5018], ["O", "16h", 0.2475, 0.1858, 0.6609]], "relaxed_in": "r²SCAN", "starting_structure": "a calculated one from the Materials Project"}, "ground_state": {"method": "r²SCAN", "program": "dft", "energy_above_hull_meV_per_atom": 36, "magnetic_order": "none"}, "notes_on_the_results": {"notes": ["Without the coupling, neither edge is a threefold level that lies clear of the other bands, so no split-off energy is given.", "The remaining notes are on the crystal's structure and ground state.", "The crystal lies 36 meV per atom above another structure of this formula, a measured one (COD 9005017) in space group P3_221."]}, "run_times": {"this_property": ["r²SCAN+SOC single point with band energies (54 atoms, 12 k-points, with a search for the band edges over many further k-points): 88 s on 16 vCPUs (Intel Xeon)."]}}